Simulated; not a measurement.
{"formula": "Ca8AsP5", "space_group": "I-4", "property": "orbital make-up of the electronic states", "method": {"name": "r²SCAN, with Löwdin's projections of the states", "program": "our DFT code", "known_error": "In our tests on 61 crystals, our DFT code and VASP agreed within 0.05 eV on a centre and 1 point on a share nine times in ten, but another choice of orbitals often changes a share by 10 to 60% of itself, and typically moves a centre by 0.1 eV, or by 0.3 for an early metal's d and 0.7 for a metal's p."}, "notes": ["Our DFT code projects the states on free atoms' orbitals, made orthogonal by Löwdin's method, and our own script averages over energy, so counts and shares are approximate.", "A shell's centre is the mean energy of the middle 80% of its filled states, over all its element's atoms, and its marks are the means around their 10% and 90% points. Its count includes its share of the bonds, so a formally empty shell has one too.", "Energies are from the Fermi level, and states are counted down to −17 eV. A shell may have gaps between its marks, so its centre is a mean and needn't be a level. Weight in a distant band can pull a mark far out, and the centre too.", "Densities of states are of both spins, and are converged to about 5%, except beside narrow peaks and in dips. Those at the Fermi level are averaged over about 0.1 eV, so beside a steep edge they take in its tail.", "The rest of the states lies in shells that aren't named, such as most elements' outer s, or in no orbital, as between the atoms. Most metals' empty p shells aren't projected on, so their neighbours' counts and shares take in part of that weight.", "The empty d shell of Ca is projected on for the shares, and not for the counts.", "The d shell of Ca is wide enough to take in part of the neighbours' states, so its weight at the Fermi level can be too high."], "structure": {"cell": {"a": 8.759, "c": 8.726}, "sites": [["Ca", "8g", 0.0689, 0.1828, 0.3079], ["Ca", "8g", 0.071, 0.3238, 0.9439], ["As", "2a", 0, 0, 0], ["P", "2c", 0, 0.5, 0.25], ["P", "8g", 0.1261, 0.2507, 0.6259]], "relaxed_in": "r²SCAN", "starting_structure": "a calculated one from the Alexandria database"}, "values": {"filled_shells": {"As 4s": {"electrons_per_atom": 1.8, "centre_eV": -9.43, "lower_mark_eV": -9.6, "upper_mark_eV": -8.5}, "As 4p": {"electrons_per_atom": 4.7, "centre_eV": -1.19, "lower_mark_eV": -2.4, "upper_mark_eV": -0.2}, "P 3p": {"electrons_per_atom": 4.8, "centre_eV": -1.15, "lower_mark_eV": -2.4, "upper_mark_eV": -0.3}}, "states_at_the_fermi_level_per_eV_per_atom": 0.77, "mean_states_per_eV_per_atom_in_ranges_from_the_fermi_level": {"−1.5 to 0 eV": 1.04, "−0.3 to 0 eV": 0.79, "0 to 0.3 eV": 0.4, "0 to 1.5 eV": 0.096}, "shares_at_the_fermi_level_percent": {"P 3p": 60, "Ca 3d": 21, "As 4p": 16, "the rest": 3}, "states_at_the_fermi_level_per_eV_per_atom_of_its_element": {"Ca 3d": 0.28, "As 4s": 0.005, "As 4p": 1.78, "P 3p": 1.3}}, "ground_state": {"method": "r²SCAN", "program": "our DFT code", "energy_above_hull_meV_per_atom": 71, "magnetic_order": "none"}, "notes_on_the_results": {"notes": ["Within 1.5 eV of the Fermi level the density of states, per eV and atom and averaged over about 0.1 eV, is highest (1.51) at −0.40 eV. It stays above half of that from −0.83 to −0.23 eV. Within 1.5 eV of the Fermi level it is lowest (0.000) at the upper end of that range.", "The remaining notes are on the crystal's structure and ground state.", "The ground state's Fermi level lies about 0.6 eV below a gap of about 2.0 eV, with 2 holes between them for every 14 atoms."]}, "run_times": {"this_property": ["Our DFT code, r²SCAN single point with density of states, 2 runs (14 atoms, 6×6×6 k-mesh, 11×11×11 k-mesh for the density of states): 61 to 75 s each on 16 vCPUs (AMD EPYC).", "Of these, the runs added for the analysis of the shells (methods run: r²SCAN) used 16 vCPU-minutes.", "Of these, the runs added for the analysis of the Fermi level (methods run: r²SCAN) used 20 vCPU-minutes.", "A calculation may also rest on runs that weren't added for it."]}}